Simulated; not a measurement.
{"formula": "Li2EuGeO2S2", "space_group": "C2", "property": "electric field gradients and quadrupole couplings", "method": {"name": "r²SCAN", "program": "dft", "known_error": "In our tests on 74 crystals, none a known magnet or with a U, 83 quadrupole couplings lay typically 10% from the measured ones, but small ones can be far off, and in four salts with nearly degenerate d orbitals Fe's Mössbauer splittings were mostly 1.6 to 3 times too large."}, "notes": ["The gradients are for atoms at rest. Vzz is the tensor's principal value of largest size. A coupling is the size of eQVzz/h, for the isotope's tabulated quadrupole moment Q (Stone, IAEA, INDC(NDS)-0833, 2021).", "Spin–orbit coupling is left out, which can move the gradients at and beside Eu. In our tests it moved some heavy elements' by next to nothing, and Bi's in Bi₂Se₃ by over half.", "We haven't compared a gradient at Eu with measurement, so the known error doesn't cover it.", "The gradients are those of the magnetic state, whose order, uneven filling of the orbitals or slight distortion can give a site a gradient or an asymmetry that the structure's symmetry forbids. Where it makes a site's atoms differ, the largest is given. An NQR line leaves out the hyperfine field of that order, which would split it.", "The remaining notes are on the crystal's structure and ground state.", "r²SCAN can make the volume of a compound of divalent Eu 5% too small.", "r²SCAN puts europium's filled 4f states too high, so the real gap may be much wider than r²SCAN's.", "r²SCAN can choose the wrong magnetic order, or give one to a crystal that really has none."], "caution": "Some of these results are doubtful; see the notes after them.", "structure": {"cell": {"a": 9.419, "b": 5.593, "c": 5.833, "beta": 120.25}, "sites": [["Li", "4c", 0.2432, 0, 0.6618], ["Eu", "2a", 0, 0.9265, 0], ["Ge", "2b", 0, 0.5515, 0.5], ["O", "4c", 0.1323, 0.7283, 0.4365], ["S", "4c", 0.1426, 0.3195, 0.8501]], "relaxed_in": "r²SCAN", "starting_structure": "a calculated one from the Open Quantum Materials Database"}, "values": {"sites": {"Li": {"Vzz_1e21_V_per_m2": -0.24, "asymmetry": 0.87, "Vzz_axis": "at 23° to its shortest bond (to O)", "isotope": "7Li", "quadrupole_coupling_size_MHz": 0.228, "highest_NQR_line_MHz": 0.128}, "Eu": {"Vzz_1e21_V_per_m2": -11.8, "asymmetry": 0.12, "isotope": "151Eu", "quadrupole_coupling_size_MHz": 257, "highest_NQR_line_MHz": 76.8}, "Ge": {"Vzz_1e21_V_per_m2": -3.08, "asymmetry": 0.84, "isotope": "73Ge", "quadrupole_coupling_size_MHz": 14.6, "highest_NQR_line_MHz": 2.29}, "O": {"Vzz_1e21_V_per_m2": 8.4, "asymmetry": 0.09, "isotope": "17O", "quadrupole_coupling_size_MHz": 5.2, "highest_NQR_line_MHz": 1.56}, "S": {"Vzz_1e21_V_per_m2": 13.1, "asymmetry": 0.03, "isotope": "33S", "quadrupole_coupling_size_MHz": 21.9, "highest_NQR_line_MHz": 11.0}}}, "ground_state": {"method": "r²SCAN", "program": "dft", "energy_above_hull_meV_per_atom": 78, "magnetic_order": "ferromagnetic", "kind_of_order_is_decided_in_this_method": false}, "notes_on_the_results": {"notes": ["Where the asymmetry is near 1, Vzz's sign and axis say little.", "The remaining notes are on the crystal's structure and ground state.", "The magnetic order is undecided, since the lowest states are too close to rank with confidence.", "The gap depends on the order: in r²SCAN and on the same k-points, another state, with opposed spins and no net moment, has a gap that is 0.10 eV wider."]}, "run_times": {"this_property": ["r²SCAN single point with electric field gradients (8 atoms, 294 k-points, spin-polarised): 38 s on 16 vCPUs (Intel Xeon)."]}}